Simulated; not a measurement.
{"film": "organosilicate glass (SiCOH) with one methyl group to three Si", "guest": "Be", "charge": "0", "method": "Plane-wave PAW DFT in our DFT code, at Γ, in fixed periodic cells with one added atom of the guest. Many starts were proposed by a learned potential, and r²SCAN found every structure here, with a cutoff of 330 eV, coarse grids and a held total spin. Energies are single points at those structures, with a free spin and the program's search for lower electronic states, in r²SCAN, r²SCAN+rVV10 and PBEsol at 570 eV, and in HSE06 and DD-PBE0 at 510 eV. (The cutoffs are smooth, and the program's warnings quote their upper ends, 10% higher.) Another method may prefer another site, spin or path than r²SCAN's. DD-PBE0 is PBE0 with 1/ε∞ of exact exchange, here 0.48. A full shell with a wide gap was tested for a magnetic state only in r²SCAN. There is no spin–orbit coupling, and no thermal or zero-point term. A cell's highest filled and lowest empty Kohn–Sham levels are given where they lie at the guest, shifted for its images, which can put them outside the gap.", "cells": "The film is modelled by 5 periodic cells, with no surface, which were chosen from 12 for a low energy and a wide gap. Each was built from chosen groups, with no dangling bond, by Wooten, Winer and Weaire's bond switching on our own rough springs, at a chosen 1.72 g/cm³, so its chemistry is assumed, and a deposited film has more defects. The learned potential PET-MAD-S 1.6 then relaxed each, with or without a brief anneal, and kept whichever of 60 or more local disturbances lowered it, and r²SCAN+rVV10 relaxed it to zero stress. This record uses 3 of them.", "check_against_measurements": "This film and charge haven't been checked. In the method's main check, which it missed, singly charged ions' barriers in SiO₂ and As₂Se₃ were about a quarter too low. Six looser comparisons were from 56% too low to 31% too high, and four disputed or doubtful measurements were missed by factors of 2 to 9.", "known_errors": "Cells' barriers scatter by a median 21% of their mean. A missed chain leaves a barrier too high, and a missed site too low. Searched twice as hard from another seed, 11 barriers under 2.8 eV moved by a mean of 7% (37% at worst). Higher ones are usually too high: 11 moved by a mean of 12% (39% at worst), mostly downwards. The RPA, at r²SCAN's structures, differed from 113 full shells' barriers by a mean of 4%, and VASP's r²SCAN from 14 barriers by 1%. In cells four times as large, 9 barriers at charge +1 moved by a mean of 1.4%, and 3 other saddles weren't found again. Real films have rarer and deeper traps, and other defects, than a few small cells do.", "film_alone": {"atoms_in_a_cell": {"Si": 30, "C": 10, "O": 55, "H": 30}, "density_g_per_cm3": 1.79, "r²SCAN_permittivity_at_Γ_as_a_median_of_three_cells": {"static": 3.27, "optical": 2.07}, "gap_at_Γ_eV": {"r²SCAN": 6.36, "r²SCAN+rVV10": 6.22, "PBEsol": 5.68, "HSE06": 7.25, "DD-PBE0": 10.12}}, "definitions": "A cell's barrier is the highest top on the lowest chain of hops found that takes the guest from its lowest site to a site at least 10 Å away, and counts from the lowest site. The search, in r²SCAN, pulled the guest from the low sites in many directions, ran elastic bands between some of them, converged the saddles that mattered, and relaxed to both sides of each. The other methods were run only at the first site and r²SCAN's one or two highest tops, so they can miss their own highest. It's that atom's own barrier, with no field and no other defect. The charge is the whole cell's, and the barrier has no correction for its images. The film's strain energy is that of its atoms as they stand, with the guest taken away, over the untouched film. Its lasting change compares the last site with the first, each emptied and relaxed. Two of the film's atoms count as bonded up to 0.33 Å over their covalent radii's sum, unless both are Si, Ge, B or P and they share two or more N, O or C neighbours. A bond is listed as broken or made only if their distance also changes by over 0.5 Å, and a metal's contacts with metals, Si or Ge aren't listed.", "this_charge's_mean_energy_over_the_stablest_at_mid-gap_eV": {"r²SCAN": 0.0, "HSE06": 0.0}, "mean_barrier_eV": {"r²SCAN": 2.87, "r²SCAN+rVV10": 2.84, "PBEsol": 2.59, "HSE06": 2.98, "DD-PBE0": 3.13}, "methods_spread_percent_of_r²SCAN's": 19, "methods_agree_on_the_cells'_order": true, "rates": {"about": "log₁₀ of the rate a second of such a move, from each method's mean barrier, with an assumed prefactor of 10¹³ a second, no field, and the film and the charge unchanged. An error of 0.2 eV is 1.5 powers of ten at 400 °C.", "100 °C": {"r²SCAN": -25.8, "r²SCAN+rVV10": -25.4, "PBEsol": -22.0, "HSE06": -27.2, "DD-PBE0": -29.3, "r²SCAN's_slowest_and_fastest_cells": [-31.8, -22.0]}, "400 °C": {"r²SCAN": -8.5, "r²SCAN+rVV10": -8.3, "PBEsol": -6.4, "HSE06": -9.3, "DD-PBE0": -10.4, "r²SCAN's_slowest_and_fastest_cells": [-11.8, -6.4]}}, "by_cell": {"cell 1": {"search": "10 paths that a learned potential proposed, 265 pulls (31 of them drawing together atoms of the film that had lost a bond) and 14 bands met 252 sites and 44 converged saddles, in 19,568 force calls, of which the last 7,673 gained little or nothing.", "barrier_eV": {"r²SCAN": 3.32, "r²SCAN+rVV10": 3.23, "PBEsol": 2.93, "HSE06": 3.46, "DD-PBE0": 3.63}, "r²SCAN": {"lowest_site": {"film's_bonds_changed": {"broken": {"Si–O": 1, "C–H": 2}, "made": {"Si–C": 1, "C–H": 1}}, "neighbours_Å": "H 1.36, O 1.46, O 1.74", "guest's_Bader_charge_e": 1.72, "cell's_moment_μB": 0, "highest_filled_level": {"over_the_film's_valence_edge_eV": 1.19, "share_on_the_guest": 0.13}, "film's_strain_energy_eV": 6.83, "atoms_within_3.6_Å_of_the_guest_xyz": "H -0.71 -0.96 0.65; O -0.07 0.64 -1.32; O 1.27 0.74 0.93; Si 2.75 0.85 0.14; H -1.59 1.12 2.19; Si 0.84 1.51 2.39; Si -0.02 0.68 -2.90; O 2.72 0.01 -1.22; C -0.81 0.93 2.93; H -0.80 -0.14 3.15; H -2.01 -2.79 -0.78"}, "highest_top": {"distance_from_the_lowest_site_Å": 9.2, "film's_bonds_changed_since_then": {"made": {"Si–O": 1}}, "neighbours_Å": "H 1.32, O 1.62, O 1.69", "guest's_Bader_charge_e": 1.72, "cell's_moment_μB": 0, "film's_strain_energy_eV": 8.89, "atoms_within_3.6_Å_of_the_guest_xyz": "H 0.87 0.07 -0.99; O -1.51 0.56 -0.17; O 0.47 -0.71 1.46; O -0.03 2.26 0.90; Si -1.51 1.68 1.14; Si 2.22 -0.53 1.34; Si -0.85 -0.77 2.57; O 2.33 1.09 1.30; Si -2.35 0.41 -1.66; O -1.50 0.71 2.42; H 2.46 -1.27 -1.05; O -1.31 0.37 -2.85; Si 1.43 2.40 1.68; O -1.84 -1.86 1.95; C 2.94 -1.42 -0.09; O 0.39 -1.66 -3.02"}, "hops": [{"top_eV": 0.72, "neighbours_at_the_top_Å": "H 1.36, O 1.47, O 1.91, O 2.05", "next_site_eV": 0.43, "neighbours_there_Å": "H 1.43, O 1.54, O 1.62, O 1.77", "guest_moves_Å": 2.2, "film's_largest_move_Å": 3.7, "lesser_sites_passed": 2}, {"top_eV": 2.17, "neighbours_at_the_top_Å": "H 1.36, O 1.61, O 1.68, O 1.74", "next_site_eV": 1.61, "neighbours_there_Å": "H 1.44, O 1.48, O 1.73, O 1.78", "guest_moves_Å": 2.4, "film's_largest_move_Å": 2.6, "lesser_sites_passed": 1}, {"top_eV": 2.63, "top_is": "the highest point of a pull or a band, as no saddle converged", "neighbours_at_the_top_Å": "O 1.44, O 1.59, H 1.66, O 2.13", "next_site_eV": 0.46, "neighbours_there_Å": "H 1.37, O 1.53, O 1.75, O 1.81", "guest_moves_Å": 1.0, "film's_largest_move_Å": 3.0}, {"top_eV": 3.12, "neighbours_at_the_top_Å": "H 1.33, O 1.62, O 1.73", "next_site_eV": 2.54, "neighbours_there_Å": "H 1.32, O 1.63, O 1.64", "guest_moves_Å": 2.5, "film's_largest_move_Å": 2.9, "lesser_sites_passed": 1}, {"top_eV": 3.32, "neighbours_at_the_top_Å": "H 1.32, O 1.62, O 1.69", "next_site_eV": 2.64, "neighbours_there_Å": "H 1.32, O 1.61, O 1.62", "guest_moves_Å": 4.8, "film's_largest_move_Å": 6.0, "lesser_sites_passed": 2}], "film's_bonds_changed_at_the_end": {"made": {"Si–O": 1}}, "lasting_change_in_the_film_eV": 2.99}}, "cell 2": {"search": "9 paths that a learned potential proposed, 135 pulls (19 of them drawing together atoms of the film that had lost a bond) and 14 bands met 141 sites and 30 converged saddles, in 9,875 force calls, of which the last 3,920 gained little or nothing.", "barrier_eV": {"r²SCAN": 2.71, "r²SCAN+rVV10": 2.71, "PBEsol": 2.54, "HSE06": 2.86, "DD-PBE0": 3.1}, "r²SCAN": {"lowest_site": {"film's_bonds_changed": {"broken": {"Si–O": 2}, "made": {"Si–Si": 1}}, "neighbours_Å": "O 1.47, O 1.48, O 1.67", "cell's_moment_μB": 0, "film's_strain_energy_eV": 9.25, "atoms_within_3.6_Å_of_the_guest_xyz": "O -0.81 -0.88 0.85; O 0.44 1.38 0.32; O 0.24 -0.44 -1.60; Si -1.64 -0.30 2.08; Si -0.08 0.91 -2.55; Si 1.36 2.39 -0.54; Si 0.77 -2.01 -1.91; O 1.59 -2.37 -0.58; O -1.61 1.25 -2.19; O 0.99 2.04 -2.14; O -2.59 0.99 1.65; O -0.72 0.24 3.29; H -1.32 -3.08 -1.30"}, "highest_top": {"distance_from_the_lowest_site_Å": 2.9, "film's_bonds_changed_since_then": {"broken": {"Si–Si": 1, "C–H": 1}, "made": {"Si–O": 1}}, "neighbours_Å": "H 1.45, O 1.51, O 1.75, C 1.81", "guest's_Bader_charge_e": 1.72, "cell's_moment_μB": 0, "highest_filled_level": {"over_the_film's_valence_edge_eV": 2.76, "share_on_the_guest": 0.06}, "lowest_empty_level": {"over_the_film's_valence_edge_eV": 5.15, "share_on_the_guest": 0.06}, "film's_strain_energy_eV": 8.99, "atoms_within_3.6_Å_of_the_guest_xyz": "H -0.36 1.31 0.51; O -0.90 -1.21 -0.01; O 1.64 -0.44 0.43; C 0.12 1.40 -1.14; H 0.95 2.07 -0.91; H -0.76 1.97 -1.40; Si 0.57 0.37 -2.65; Si -2.28 -1.42 0.75; O 1.56 -0.89 -2.17; O 0.43 -0.58 2.73; Si 1.78 -0.99 2.02; Si 2.53 -0.98 -0.91; O -2.20 -0.75 2.24; O -0.69 -0.39 -3.34; Si -1.08 -0.49 3.37; O -3.51 -0.73 -0.07"}, "hops": [{"top_eV": 1.25, "neighbours_at_the_top_Å": "O 1.48, O 1.57, O 1.75, O 1.86", "next_site_eV": 0.79, "neighbours_there_Å": "O 1.46, O 1.59, O 1.60", "guest_moves_Å": 1.2, "film's_largest_move_Å": 2.2, "lesser_sites_passed": 3}, {"top_eV": 2.71, "neighbours_at_the_top_Å": "H 1.45, O 1.51, O 1.75, C 1.81", "next_site_eV": 0.42, "neighbours_there_Å": "H 1.36, O 1.72, C 1.74", "guest_moves_Å": 3.4, "film's_largest_move_Å": 3.5, "lesser_sites_passed": 2}, {"top_eV": 2.19, "neighbours_at_the_top_Å": "H 1.38, H 1.44, C 1.72", "next_site_eV": 1.23, "neighbours_there_Å": "C 1.73, C 1.74, H 1.84, H 1.85", "guest_moves_Å": 2.4, "film's_largest_move_Å": 2.9}, {"top_eV": 2.07, "neighbours_at_the_top_Å": "H 1.39, H 1.45, C 1.72", "next_site_eV": 0.86, "neighbours_there_Å": "H 1.33, C 1.67", "guest_moves_Å": 2.2, "film's_largest_move_Å": 3.0, "lesser_sites_passed": 1}, {"top_eV": 1.21, "top_is": "the highest point of a pull or a band, as no saddle converged", "neighbours_at_the_top_Å": "H 1.34, C 1.70, O 2.04", "next_site_eV": 0.78, "neighbours_there_Å": "H 1.35, O 1.73, C 1.75", "guest_moves_Å": 2.4, "film's_largest_move_Å": 3.8}, {"top_eV": 1.21, "neighbours_at_the_top_Å": "H 1.34, C 1.71", "next_site_eV": 1.03, "neighbours_there_Å": "H 1.36, O 1.72, C 1.75", "guest_moves_Å": 2.3, "film's_largest_move_Å": 2.9}], "film's_bonds_changed_at_the_end": {"broken": {"Si–Si": 1, "C–H": 1}, "made": {"Si–O": 2}}, "lasting_change_in_the_film_eV": -6.58}}, "cell 3": {"search": "6 paths that a learned potential proposed, 215 pulls (34 of them drawing together atoms of the film that had lost a bond) and 13 bands met 138 sites and 24 converged saddles, in 10,584 force calls, of which the last 3,604 gained little or nothing.", "barrier_eV": {"r²SCAN": 2.59, "r²SCAN+rVV10": 2.57, "PBEsol": 2.3, "HSE06": 2.61, "DD-PBE0": 2.66}, "r²SCAN": {"lowest_site": {"film's_bonds_changed": {"broken": {"Si–O": 1, "C–H": 1}, "made": {"Si–H": 1}}, "neighbours_Å": "O 1.48, O 1.73, C 1.73", "guest's_Bader_charge_e": 1.74, "cell's_moment_μB": 0, "highest_filled_level": {"over_the_film's_valence_edge_eV": 1.14, "share_on_the_guest": 0.16}, "film's_strain_energy_eV": 6.85, "atoms_within_3.6_Å_of_the_guest_xyz": "O -1.27 -0.03 -0.77; O 1.37 0.49 -0.94; C 0.47 -0.17 1.66; H 1.45 0.29 1.83; H 0.56 -1.23 1.95; O 0.11 2.55 -0.11; Si 1.35 2.17 -1.07; Si -0.84 0.58 2.66; Si 2.39 -0.65 -1.59; Si -2.01 0.31 -2.13; O 1.44 -1.81 -2.12; O -1.26 2.07 2.09; Si -1.14 3.04 0.82; O -2.15 -0.40 2.56; O -1.24 1.48 -2.96"}, "highest_top": {"distance_from_the_lowest_site_Å": 3.2, "film's_bonds_changed_since_then": {"broken": {"Si–H": 1}, "made": {"Si–O": 1}}, "neighbours_Å": "H 1.38, H 1.45, C 1.71", "guest's_Bader_charge_e": 1.69, "cell's_moment_μB": 0, "highest_filled_level": {"over_the_film's_valence_edge_eV": 1.09, "share_on_the_guest": 0.09}, "film's_strain_energy_eV": 6.03, "atoms_within_3.6_Å_of_the_guest_xyz": "H 0.84 1.09 -0.10; H 1.05 0.41 -0.90; C -0.97 -1.40 0.13; C 0.22 1.49 1.16; H -0.75 1.22 1.61; H -0.99 -1.88 -0.84; H -0.52 -2.12 0.81; H 0.98 1.23 1.90; O -1.83 0.73 -1.94; Si -2.66 -1.07 0.72; O -0.39 -1.24 -2.89; H 0.58 -1.42 2.79; O -3.22 0.41 0.25; Si 0.07 3.31 0.90; Si -3.09 1.32 -1.07; Si -1.63 -0.28 -3.20"}, "hops": [{"top_eV": 2.44, "neighbours_at_the_top_Å": "O 1.68, C 1.70, H 1.73, O 1.75, Si 2.15", "next_site_eV": 1.02, "neighbours_there_Å": "H 1.36, C 1.72, O 1.75", "guest_moves_Å": 2.2, "film's_largest_move_Å": 2.3, "lesser_sites_passed": 1}, {"top_eV": 2.59, "neighbours_at_the_top_Å": "H 1.38, H 1.45, C 1.71", "next_site_eV": 1.42, "neighbours_there_Å": "C 1.68, C 1.68", "guest_moves_Å": 2.2, "film's_largest_move_Å": 3.0}, {"top_eV": 2.48, "neighbours_at_the_top_Å": "H 1.38, H 1.42, C 1.71", "next_site_eV": 1.42, "neighbours_there_Å": "H 1.33, C 1.67", "guest_moves_Å": 2.1, "film's_largest_move_Å": 3.7}, {"top_eV": 2.42, "neighbours_at_the_top_Å": "H 1.37, H 1.43, C 1.71", "next_site_eV": 1.27, "neighbours_there_Å": "C 1.68, C 1.68", "guest_moves_Å": 2.7, "film's_largest_move_Å": 3.0, "lesser_sites_passed": 1}, {"top_eV": 2.41, "neighbours_at_the_top_Å": "H 1.37, H 1.44, C 1.70", "next_site_eV": 1.12, "neighbours_there_Å": "H 1.36, C 1.74, O 1.81", "guest_moves_Å": 2.2, "film's_largest_move_Å": 2.8, "lesser_sites_passed": 1}, {"top_eV": 2.35, "neighbours_at_the_top_Å": "H 1.39, H 1.45, C 1.76, O 1.82", "next_site_eV": 1.26, "neighbours_there_Å": "H 1.36, C 1.74, O 1.75", "guest_moves_Å": 3.4, "film's_largest_move_Å": 3.3, "lesser_sites_passed": 4}], "film's_bonds_changed_at_the_end": {"broken": {"Si–H": 1, "C–H": 2}, "made": {"Si–O": 1, "C–H": 2}}, "lasting_change_in_the_film_eV": -4.01}}}, "doubts": ["Some of these results are doubtful; see the notes after them."], "notes_on_the_results": {"doubts": ["In cell 1 the guest leaves the film damaged, so a lower way probably exists, which may be a collective one."]}, "run_times": ["further relaxations at one charge, in r²SCAN at the searches' cutoff, in our DFT code, 3 runs (126 atoms): 77 to 93 s each on one H100.", "a stretch of the search for hops, in r²SCAN at the searches' cutoff, in our DFT code, 6 runs (126 atoms): 500 to 1,466 s each on one H100.", "searches for saddles and their ends with a learned potential, and not DFT, 6 runs (126 atoms): 704 to 846 s each on one shared H100.", "saddles from proposed paths, in r²SCAN at the searches' cutoff, in our DFT code, 3 runs (126 atoms): 147 to 281 s each on one H100.", "single points in r²SCAN, with the search for lower states, in our DFT code, 12 runs (125 to 126 atoms): 75 to 986 s each on 8 vCPUs (AMD EPYC 9755).", "single points in r²SCAN, then r²SCAN+rVV10, then PBEsol, with the search for lower states, in our DFT code, 8 runs (126 atoms): 98 to 188 s each on 8 vCPUs (AMD EPYC 9755).", "single points in HSE06, then DD-PBE0, with the search for lower states, in our DFT code, 8 runs (126 atoms): 15 to 29 s each on one H100.", "relaxations of the film with the guest taken out, in r²SCAN at the searches' cutoff, in our DFT code, 3 runs (125 atoms): 374 to 760 s each on 4 vCPUs (AMD EPYC 9755).", "bands that could complete a lower chain, in r²SCAN at the searches' cutoff, in our DFT code, 2 runs (126 atoms): 12 to 43 s each on one H100."]}